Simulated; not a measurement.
{"formula": "Ca2FeRhSn4", "space_group": "Amm2", "property": "relaxed structure and formation energy", "method": {"name": "r²SCAN", "program": "dft", "known_error": "On magnetic metals in our tests, it missed measured formation enthalpies by 0.08 eV per atom and volumes by 2% on average. Its competing phases and elements may have used any of our builds. Put on one zero, their energies agreed within 0.13 meV per atom in nine of ten, but about one magnetic run in fifty ended in another state."}, "notes": ["A learned potential took the relaxation's first steps, and DFT finished it. No distortion of lower symmetry was looked for, except any that an order of spins or orbitals brings, so the crystal may be unstable against one.", "The values with spin–orbit coupling rest on a further run, with no atom moved and the spins started along c. All the others leave it out.", "The hull is built from a list of measured and predicted phases of these elements, in the same method. Most of those were relaxed by a learned potential and then loosely by DFT, which in a few left the potential's cell as it was.", "In our tests the cohesive energies of 22 transition metals missed by 0.4 eV per atom on average, and a compound carries its elements' errors in proportion.", "The states at the Fermi level are averaged over about 0.1 eV.", "A label such as Ca1 counts that element's sites, in the structure's order.", "Our list of phases has no other structure of this formula, so none was compared.", "r²SCAN puts the magnetic metals Cr, Fe and Co too low in energy beside many of their compounds, so one that has been made can seem unstable, most of all where that element is among its competing phases. In our tests, the formation energies of CoSb, Co₂P, Zr₂Co, HfCo₂, FeGe, FeSi and Cr₃Si lay about 0.1 to 0.2 eV per atom above measured ones, but those of Pt's alloys with Cr or Fe (CrPt₃, FePt, FePt₃ and Fe₃Pt) lay about as far below. r²SCAN puts grey tin, the reference for Sn, about 0.1 eV per atom too far below white tin, the metal (against the real difference in Mehl et al., arXiv:2010.07168). So a metal's formation energy can be about 0.1 eV too high for each Sn atom, as our fit to measured intermetallics also finds, with a wide scatter. That changes its energy above the hull only where elemental Sn is a competing phase.", "A non-collinear magnetic order, of which none was calculated, may be lower.", "r²SCAN can give a metal moments that are too large, or that the real one lacks, and can choose the wrong order."], "values": {"formation_energy_eV_per_atom": -0.453, "energy_above_hull_meV_per_atom": 101, "cohesive_energy_eV_per_atom": 3.87, "band_gap_eV": 0.0, "states_at_fermi_level_per_eV_per_atom": 0.36, "unenhanced_sommerfeld_coefficient_mJ_per_K2_per_mol_of_atoms": 0.84, "density_g_per_cm3": 6.59, "volume_Å3_per_atom": 22.48, "magnetic_order": "ferromagnetic", "kind_of_order_is_decided_in_this_method": true, "net_moment_μB_per_formula_unit": 2.28, "formation_energy_with_spin_orbit_eV_per_atom": -0.452, "band_gap_with_spin_orbit_eV": 0.0, "states_at_fermi_level_with_spin_orbit_per_eV_per_atom": 0.36, "dimensions_of_bonding": 3, "is_polar": true, "nearest_neighbours_Å": {"Fe–Sn": 2.73, "Rh–Sn": 2.73, "Ca–Rh": 3.08, "Ca–Fe": 3.1}, "neighbours": {"Ca1": "3 Fe (1 at 3.10 and 2 at 3.27 Å) and 10 Sn (4 at 3.21, 2 at 3.55 and 4 at 3.56 Å)", "Ca2": "3 Rh (1 at 3.08 and 2 at 3.29 Å) and 10 Sn (4 at 3.21, 4 at 3.51 and 2 at 3.59 Å)", "Fe": "6 Sn (4 at 2.73 and 2 at 2.77 Å) and 3 Ca (1 at 3.10 and 2 at 3.27 Å)", "Rh": "6 Sn (4 at 2.73 and 2 at 2.74 Å) and 3 Ca (1 at 3.08 and 2 at 3.29 Å)", "Sn1": "2 Fe at 2.73 Å, 1 Rh at 2.74 Å, 4 Sn (1 at 3.09, 2 at 3.25 and 1 at 3.30 Å) and 5 Ca (2 at 3.21, 1 at 3.55 and 2 at 3.56 Å)", "Sn2": "2 Rh at 2.73 Å, 1 Fe at 2.77 Å, 4 Sn (1 at 3.05, 2 at 3.25 and 1 at 3.30 Å) and 5 Ca (2 at 3.21, 2 at 3.51 and 1 at 3.59 Å)"}, "lowest_mixture_of_other_formulas": [{"formula": "CaRhSn2", "space_group": "Cmcm", "share_of_atoms": 0.5, "formation_energy_eV_per_atom": -0.697, "structure_is_from": "the Materials Project"}, {"formula": "CaSn2", "space_group": "R-3m", "share_of_atoms": 0.375, "formation_energy_eV_per_atom": -0.548, "structure_is_by_analogy": true}, {"formula": "Fe", "share_of_atoms": 0.125}], "energy_above_that_mixture_meV_per_atom": 101}, "structure": {"cell": {"a": 7.537, "b": 4.279, "c": 11.153}, "sites": [["Ca", "2a", 0, 0, 0], ["Ca", "2b", 0.5, 0, 0.1329], ["Fe", "2a", 0, 0, 0.2778], ["Rh", "2b", 0.5, 0, 0.8571], ["Sn", "4c", 0.205, 0, 0.7136], ["Sn", "4c", 0.2975, 0, 0.4244]], "relaxed_in": "r²SCAN", "before_relaxation": {"source": "a calculated one from the Open Quantum Materials Database", "space_group": "Amm2", "cell": {"a": 7.579, "b": 4.291, "c": 11.081}, "sites": [["Ca", "2a", 0, 0, 0], ["Ca", "2b", 0.5, 0, 0.1289], ["Fe", "2a", 0, 0, 0.2766], ["Rh", "2b", 0.5, 0, 0.8523], ["Sn", "4c", 0.2011, 0, 0.7088], ["Sn", "4c", 0.2932, 0, 0.4166]]}}, "notes_on_the_results": {"notes": ["The formation energy is relative to fcc Ca, ferromagnetic bcc Fe, fcc Rh and grey Sn."]}, "run_times": {"relaxation_and_ground_state": ["The learned potential PET-OMat, first guess at the structure, which DFT may not use (8 atoms): 7 s on 4 vCPUs (Intel Xeon).", "r²SCAN single point, 5 runs (8 atoms): from 22 s (48 k-points, spin-polarised) to 90 s (320 k-points, spin-polarised, light settings) on 4 vCPUs (Intel Xeon), summing to 4.8 min.", "r²SCAN single point, 10 runs (spin-polarised): from 19 s (8 atoms, 540 k-points) to 6.0 min (32 atoms, 192 k-points) on 16 vCPUs, summing to 14 min.", "r²SCAN relaxation, 4 runs (spin-polarised): from 24 s (8 atoms, 240 k-points, 6 steps) to 2.5 min (32 atoms, 60 k-points, 4 steps) on 16 vCPUs, summing to 4.3 min.", "r²SCAN relaxation (32 atoms, 60 k-points, spin-polarised, 4 steps): 46 min on 32 vCPUs (Intel Xeon).", "r²SCAN single point (32 atoms, 140 k-points, spin-polarised): 26 min on 32 vCPUs (Intel Xeon).", "r²SCAN single point with band energies (8 atoms, 768 k-points, bands at 244 k-points, spin-polarised): 69 s on 16 vCPUs (Intel Xeon).", "r²SCAN single point with density of states (8 atoms, 108 k-points, 864-point k-mesh for the density of states, spin-polarised): 21 s on 16 vCPUs (AMD EPYC).", "r²SCAN+SOC single point with density of states (8 atoms, 108 k-points, 864-point k-mesh for the density of states): 48 s on 16 vCPUs (AMD EPYC).", "Together these used 44 vCPU-hours."]}}